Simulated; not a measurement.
{"formula": "ScTa5C6", "space_group": "C2/m", "property": "Bader charges", "method": {"name": "r²SCAN, with Bader's analysis of the density", "program": "our DFT code", "known_error": "In our tests on over 100 crystals, our DFT code's and VASP's mean charges of an element differed by 0.01 e in the median, and by about 0.3 e at most, in perchlorates, where our DFT code's match a calculation with all the electrons."}, "notes": ["A Bader charge is not an oxidation state: in a salt it's usually smaller, and in an alloy it also counts how the atoms share the space.", "Our own script averages the atoms' charges, and gives any maximum of the density on a bond between two like atoms of a non-metal or metalloid to those atoms.", "Electrons between the atoms, as in an electride, count as an atom's unless the density has a maximum there.", "The values leave out spin–orbit coupling."], "values": {"mean_charges_e": {"Sc": 1.7, "Ta": 2.03, "C": -1.98}, "mean_basin_volumes_Å3": {"Sc": 8.3, "Ta": 10.8, "C": 12.0}}, "structure": {"cell": {"a": 5.483, "b": 9.494, "c": 5.488, "beta": 109.48}, "sites": [["Sc", "2a", 0, 0, 0], ["Ta", "2d", 0, 0.5, 0.5], ["Ta", "4g", 0, 0.334, 0], ["Ta", "4h", 0, 0.1633, 0.5], ["C", "4i", 0.2529, 0, 0.7495], ["C", "8j", 0.2467, 0.3316, 0.7452]], "relaxed_in": "r²SCAN", "starting_structure": "a calculated one from the Alexandria database"}, "ground_state": {"method": "r²SCAN", "program": "our DFT code", "energy_above_hull_meV_per_atom": 0, "magnetic_order": "none"}, "run_times": {"this_property": ["Our DFT code, r²SCAN single point with Bader charges (12 atoms, 9×9×9 k-mesh): 16 s on 16 vCPUs (AMD EPYC)."]}}